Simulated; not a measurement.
{"formula": "Sm3ReO7", "space_group": "Amm2", "property": "electric field gradients and quadrupole couplings", "method": {"name": "r²SCAN", "program": "our DFT code", "known_error": "In our tests on 74 crystals, none a known magnet or with a U, 83 quadrupole couplings lay typically 10% from the measured ones, but small ones can be far off, and in four salts with nearly degenerate d orbitals Fe's Mössbauer splittings were mostly 1.6 to 3 times too large."}, "notes": ["The gradients are for atoms at rest. Vzz is the tensor's principal value of largest size. A coupling is the size of eQVzz/h, for the isotope's tabulated quadrupole moment Q (Stone, IAEA, INDC(NDS)-0833, 2021). A site's number counts its element's sites in the structure's order. The gradients are calculated with harder PAW data than usual, which can change the gradients at elements other than Re by about a tenth.", "Spin–orbit coupling is left out, which can move the gradients at and beside Re. In our tests it moved some heavy elements' by next to nothing, and Bi's in Bi₂Se₃ by over half.", "The gradients are those of the magnetic state, whose order, uneven filling of the orbitals or slight distortion can give a site a gradient or an asymmetry that the structure's symmetry forbids. Where it makes a site's atoms differ, the largest is given. An NQR line leaves out the hyperfine field of that order, which would split it.", "Any hyperfine field from the 4f moments of Sm is left out.", "The remaining notes are on the crystal's structure and ground state.", "Sm is calculated as trivalent, with its 4f electrons held in the core, so their moment and levels are left out. Its PAW file is pslibrary's, regenerated with an added f projector that was set by agreement with VASP.", "Sm's empty 4f level may really lie below the conduction band, and narrow the gap.", "r²SCAN can choose the wrong magnetic order, or give one to a crystal that really has none."], "caution": "Some of these results are doubtful; see the notes after them.", "structure": {"cell": {"a": 7.507, "b": 10.676, "c": 7.527}, "sites": [["Sm", "4c", 0.2469, 0, 0], ["Sm", "4d", 0, 0.2209, 0.3373], ["Sm", "4e", 0.5, 0.2257, 0.7416], ["Re", "4c", 0.2523, 0, 0.541], ["O", "2a", 0, 0, 0.4603], ["O", "2b", 0.5, 0, 0.6361], ["O", "4d", 0, 0.1341, 0.0625], ["O", "4e", 0.5, 0.1314, 0.0186], ["O", "8f", 0.2126, 0.1245, 0.7367], ["O", "8f", 0.2918, 0.1324, 0.377]], "relaxed_in": "r²SCAN", "starting_structure": "a calculated one from the Materials Project"}, "values": {"sites": {"Sm1": {"Vzz_1e21_V_per_m2": null}, "Sm2": {"Vzz_1e21_V_per_m2": null}, "Sm3": {"Vzz_1e21_V_per_m2": null}, "Re": {"Vzz_1e21_V_per_m2": -17.9, "asymmetry": 0.18, "Vzz_axis": "towards a neighbouring O", "isotope": "187Re", "quadrupole_coupling_size_MHz": 842, "highest_NQR_line_MHz": 251}, "O1": {"Vzz_1e21_V_per_m2": 5.84, "asymmetry": 0.28, "isotope": "17O", "quadrupole_coupling_size_MHz": 3.62, "highest_NQR_line_MHz": 1.07}, "O2": {"Vzz_1e21_V_per_m2": 5.92, "asymmetry": 0.12, "isotope": "17O", "quadrupole_coupling_size_MHz": 3.66, "highest_NQR_line_MHz": 1.1}, "O3": {"Vzz_1e21_V_per_m2": 1.83, "asymmetry": 0.89, "isotope": "17O", "quadrupole_coupling_size_MHz": 1.13, "highest_NQR_line_MHz": 0.305}, "O4": {"Vzz_1e21_V_per_m2": 1.51, "asymmetry": 0.62, "isotope": "17O", "quadrupole_coupling_size_MHz": 0.934, "highest_NQR_line_MHz": 0.263}, "O5": {"Vzz_1e21_V_per_m2": 3.18, "asymmetry": 0.96, "isotope": "17O", "quadrupole_coupling_size_MHz": 1.97, "highest_NQR_line_MHz": 0.524}, "O6": {"Vzz_1e21_V_per_m2": -4.28, "asymmetry": 0.62, "isotope": "17O", "quadrupole_coupling_size_MHz": 2.65, "highest_NQR_line_MHz": 0.746}}}, "ground_state": {"method": "r²SCAN", "program": "our DFT code", "energy_above_hull_meV_per_atom": 29, "magnetic_order_without_4f_moments": "antiferromagnetic"}, "notes_on_the_results": {"notes": ["In 10²¹ V/m², Vzz comes out as +24.6 (asymmetry 0.63) at Sm1, +16.7 (asymmetry 0.98) at Sm2 and −18.7 (asymmetry 0.65) at Sm3. That isn't given as a value, since the 4f electrons are frozen as a round shell, which leaves out their own gradient.", "By Löwdin's projections, Re's d orbitals hold 4.79 electrons, and dxy + dx²−y² − (dxz + dyz)/2 − dz² is −0.45, with z along the axis of Vzz. These counts move charge from anions to cations, so they compare only between sites with like neighbours, and to about 0.03 electron. A positive imbalance makes Vzz more positive, but uneven p orbitals, which aren't counted, often outweigh it.", "Where the asymmetry is near 1, Vzz's sign and axis say little.", "The remaining notes are on the crystal's structure and ground state.", "The crystal's relaxation began in space group Cmcm with 22 atoms in the primitive cell, and didn't keep that symmetry.", "Without a U, the gap in r²SCAN of a compound with moments on an open d shell can be several times too narrow.", "The ground state leaves out spin–orbit coupling, which is strong on Re, and can change or remove the moments, and with them the order and any gap."]}, "run_times": {"this_property": ["Our DFT code, r²SCAN single point with electric field gradients (44 atoms, 72 k-points, spin-polarised, 800 eV cutoff): 7.3 min on 16 vCPUs (AMD EPYC).", "Our DFT code, r²SCAN single point (44 atoms, 72 k-points, spin-polarised): 3.2 min on 16 vCPUs (AMD EPYC).", "Together these used 2.8 vCPU-hours."]}}